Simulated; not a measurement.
{"series": "Impurities in place of O in the middle of the oxide, in a stack of monoclinic HfO₂(001) between TiN(111) electrodes, by the element", "what_changes": "the element", "about": "These values are gathered from the members' own records, and the series may have further members that aren't given here. A pair of members is compared in the methods that have both. The methods disagree on it if two put it in opposite orders, each by more than any stated margin, and it's otherwise too close to tell if one is within that margin. Signs are counted likewise. A percentage is null where the mean size is within the margin. Agreement between methods doesn't show that they're right.", "quantities": [{"quantity": "the formation energy at the electrode's Fermi level, with atoms from their elements, in eV", "methods_and_checks": ["Plane-wave PAW DFT, with waves that fade out about a cutoff of 510 eV and end at 561, a shifted 2×2×1 k-mesh and 0.2 eV of Gaussian smearing, extrapolated to none. The meta-GGA r²SCAN relaxed all the atoms, and so did the screened hybrid HSE06 for a defect that was put over 3.5 Å into the oxide. The other values, with the meta-GGA LAK's and the GGA PBEsol's, are single points on r²SCAN's structures. Each functional's last run had a search for lower electronic states, and a free spin unless a note says otherwise. A hybrid gives the oxide the widest gap of these, and is the least suited to the metal. Against 10 measured barriers for electrons, in stacks with stoichiometric interfaces, HSE06 was 1.34 eV off on average (42% of their size), mostly too low. That failed our check, as it did no better between like cases than predicting no change. Against 8 measured barriers for electrons, in stacks with oxidised interfaces, HSE06 was 0.80 eV off on average (25% of their size), mostly too low. That failed our check, as it did no better between like cases than predicting no change. A defect's shift of the barrier had the measured sign in 9 of 9 cases in HSE06, as a median over sites, though 7 of those medians were under 0.1 eV. No formation energy or size of a shift was checked. The cell is neutral, so any charge on the defect comes from the electrodes, whose Fermi level sets it. Every value is for this cell's 6.3 × 10¹³ defects per cm², with no correction to a lone defect. Inside the oxide that density favours smaller charges, lowers a positive defect's levels and raises a negative one's. No value has vibrations or temperature. The site lies 8.4 Å from the electrode's outer plane at interface 1, in the monoclinic HfO₂, where O240 had three Hf."], "members": [{"member": "F", "LAK": 0.8, "r²SCAN": 0.87}, {"member": "N", "LAK": 3.21, "r²SCAN": 3.12}], "agreement": {"margin": 0.05, "r²SCAN against LAK": {"on_each_member's_sign": {"agree": 2, "disagree": 0}, "on_each_pair's_order": {"agree": 1, "disagree": 0}, "mean_difference": -0.01, "mean_absolute_difference_as_percent_of_the_mean_size": 4.0, "mean_absolute_difference_in_changes_between_members_as_percent_of_their_mean_size": 6.6}}}]}